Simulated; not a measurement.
{"formula": "PbMo6Se8", "space_group": "R-3", "property": "band gap", "method": {"name": "HSE06, without phonons or spin–orbit coupling, but for the values that name the coupling", "program": "dft", "known_error": "In our tests HSE06 closed several narrow gaps, of up to 0.3 eV, and an optical one of 0.75 eV. A zero can also be false where the real crystal has a lower symmetry."}, "notes": ["The calculation keeps the crystal's symmetry, so it could miss a gap that needs orbitals or charges to order, or atoms to pair."], "structure": {"cell": {"a": 9.652, "c": 12.051}, "sites": [["Pb", "3a", 0, 0, 0], ["Mo", "18f", 0.0134, 0.1655, 0.4083], ["Se", "6c", 0, 0, 0.2434], ["Se", "18f", 0.0052, 0.3716, 0.2508]], "relaxed_in": "r²SCAN", "starting_structure": "a calculated one from the Materials Project"}, "values": {"band_gap_eV": 0.0, "band_gap_with_spin_orbit_eV": 0.0}, "measured": ["Measured: band gap 0 eV (Chevrel phase, a metal, no gap)."], "ground_state": {"method": "r²SCAN", "program": "dft", "energy_above_hull_meV_per_atom": 1, "band_gap_eV": 0.0, "band_gap_with_spin_orbit_eV": 0.0, "magnetic_order": "none"}, "notes_on_the_results": {"notes": ["When HSE06 is made self-consistent with spin–orbit coupling, there is still no gap.", "The remaining notes are on the crystal's structure and ground state.", "The ground state's Fermi level lies about 0.2 eV below a gap of about 1.0 eV, with 2 holes between them for every 15 atoms."]}, "run_times": {"this_property": ["HSE06 single point with band energies (15 atoms, 54 k-points, bands at 7 k-points): 69 s on 16 vCPUs (AMD EPYC).", "HSE06 single point (15 atoms, 54 k-points): 40 s on 16 vCPUs (AMD EPYC).", "r²SCAN+SOC single point with band energies (15 atoms, 100 k-points, with a search for the band edges over many further k-points): 38 s on 16 vCPUs (Intel Xeon).", "HSE06+SOC single point with band energies (15 atoms, 54 k-points, bands at 1 k-point): 9.9 min on 16 vCPUs (AMD EPYC).", "Together these used 3.3 vCPU-hours."]}}